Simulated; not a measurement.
{"formula": "Y3Mg3CuAuGa", "space_group": "P-6", "property": "Bader charges", "method": {"name": "r²SCAN, with Bader's analysis of the density", "program": "our DFT code", "known_error": "In our tests on over 100 crystals, our DFT code's and VASP's mean charges of an element differed by 0.01 e in the median, and by about 0.3 e at most, in perchlorates, where our DFT code's match a calculation with all the electrons."}, "notes": ["A Bader charge is not an oxidation state: in a salt it's usually smaller, and in an alloy it also counts how the atoms share the space.", "Our own script averages the atoms' charges, and gives any maximum of the density on a bond between two like atoms of a non-metal or metalloid to those atoms.", "Electrons between the atoms, as in an electride, count as an atom's unless the density has a maximum there.", "The values leave out spin–orbit coupling."], "values": {"mean_charges_e": {"Y": 1.57, "Mg": 1.3, "Cu": -3.13, "Au": -2.94, "Ga": -2.55}, "mean_basin_volumes_Å3": {"Y": 17.7, "Mg": 8.7, "Cu": 41.2, "Au": 40.8, "Ga": 38.9}}, "structure": {"cell": {"a": 7.614, "c": 3.985}, "sites": [["Y", "3j", 0.0059, 0.4142, 0], ["Mg", "3k", -0.0018, 0.758, 0.5], ["Cu", "1a", 0, 0, 0], ["Au", "1d", "1/3", "2/3", 0.5], ["Ga", "1f", "2/3", "1/3", 0.5]], "relaxed_in": "r²SCAN", "starting_structure": "a calculated one from the Open Quantum Materials Database"}, "ground_state": {"method": "r²SCAN", "program": "our DFT code", "energy_above_hull_meV_per_atom": 13, "magnetic_order": "none"}, "run_times": {"this_property": ["Our DFT code, r²SCAN single point with Bader charges (9 atoms, 588 k-points): 40 s on 4 vCPUs (AMD EPYC)."]}}